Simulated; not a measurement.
{"formula": "Sr4Th3PuN8", "space_group": "R-3m", "property": "relaxed structure and formation energy", "method": {"name": "r²SCAN", "program": "dft", "known_error": "On compounds of Pa to Cm in our tests, with or without rVV10, it missed over 50 measured formation enthalpies by 0.07 to 0.08 eV per atom and 147 volumes by 2.2% on average."}, "notes": ["A learned potential took the relaxation's first steps, and DFT finished it. No distortion of lower symmetry was looked for, except any that an order of spins or orbitals brings, so the crystal may be unstable against one.", "The values with spin–orbit coupling rest on a further run, with no atom moved and the spins started along c. All the others leave it out. With Pa to Cm we haven't tested the coupling's effect on the formation energy against measurement, and it can differ much between functionals and between programs.", "The hull is built from a list of measured and predicted phases of these elements, in the same method. Most of those were relaxed by a learned potential and then loosely by DFT, which in a few left the potential's cell as it was.", "In our tests the cohesive energies of Th to Cm missed by up to 1 eV per atom.", "The density takes Pu's mass number as 244.", "A label such as Sr1 counts that element's sites, in the structure's order.", "The formation energy is relative to fcc Sr (ferromagnetic in r²SCAN, unlike the real metal; the moments lower that metal by about 8 meV per Sr atom), fcc Th, distorted δ-Pu (not its usual form, antiferromagnetic in r²SCAN, unlike the real metal) and N₂ molecules.", "Our list of phases has no other structure of this formula, so none was compared.", "A partly filled 5f shell has several states in r²SCAN, and a calculation can end in one that is up to 0.1 eV per atom above the lowest, with another gap and another ranking of the magnetic orders.", "The moments on plutonium are the spins alone, without the orbital moment, which opposes the spin and is usually as large or larger. The real moments on plutonium, and their order, may be quite different, or they may vanish.", "Thorium and plutonium have no stable isotopes, so this crystal is radioactive.", "Whether the band gap is direct is left open, since the calculated cell is nearly 4 copies of a smaller one, whose bands it folds together. r²SCAN puts the filled 5f levels of plutonium too high and the empty ones too low, so the real gap may be much wider than r²SCAN's.", "With spin–orbit coupling a gap in r²SCAN is usually too narrow, so it needn't be nearer the real one than the gap without.", "r²SCAN can choose the wrong magnetic order, or give one to a crystal that really has none."], "caution": "Some of these results are doubtful; see the notes after them.", "structure": {"cell": {"a": 7.382, "c": 18.185}, "sites": [["Sr", "3a", 0, 0, 0], ["Sr", "9e", 0.5, 0, 0], ["Th", "9d", 0.5, 0, 0.5], ["Pu", "3b", 0, 0, 0.5], ["N", "6c", 0, 0, 0.2369], ["N", "18h", 0.1635, 0.8365, 0.5695]], "relaxed_in": "r²SCAN", "before_relaxation": {"source": "a calculated one from the Alexandria database", "space_group": "R-3m", "cell": {"a": 7.4, "c": 18.217}, "sites": [["Sr", "3a", 0, 0, 0], ["Sr", "9e", 0.5, 0, 0], ["Th", "9d", 0.5, 0, 0.5], ["Pu", "3b", 0, 0, 0.5], ["N", "6c", 0, 0, 0.2362], ["N", "18h", 0.1623, 0.8377, 0.5688]]}}, "values": {"formation_energy_eV_per_atom": -1.466, "energy_above_hull_meV_per_atom": 18, "cohesive_energy_eV_per_atom": 5.63, "band_gap_eV": 0.63, "density_g_per_cm3": 8.14, "volume_Å3_per_atom": 17.88, "magnetic_order": "ferromagnetic", "kind_of_order_is_decided_in_this_method": false, "net_moment_μB_per_formula_unit": 4.0, "formation_energy_with_spin_orbit_eV_per_atom": -1.475, "band_gap_with_spin_orbit_eV": 0.48, "dimensions_of_bonding": 3, "is_polar": false, "nearest_neighbours_Å": {"Pu–N": 2.44, "Th–N": 2.48, "Sr–N": 2.75}, "neighbours": {"Sr1": "6 N at 2.80 Å [SrN₆ octahedron, angles 84 to 96°]", "Sr2": "6 N (4 at 2.75 and 2 at 2.76 Å) [SrN₆ octahedron, angles 82 to 98°]", "Th": "6 N (2 at 2.48 and 4 at 2.50 Å), 4 Th at 3.69 Å, 2 Pu at 3.69 Å and 6 Sr at 3.70 Å [ThN₆ octahedron, angles 82 to 98°]", "Pu": "6 N at 2.44 Å, 6 Th at 3.69 Å and 6 Sr at 3.70 Å [PuN₆ octahedron, angles 84 to 96°]", "N1": "3 Th at 2.48 Å and 3 Sr at 2.76 Å", "N2": "1 Pu at 2.44 Å, 2 Th at 2.50 Å and 3 Sr (2 at 2.75 and 1 at 2.80 Å)"}, "shortest_distances_of_other_pairs_Å": {"Sr–Sr": 3.69}, "lowest_mixture_of_other_formulas": [{"formula": "SrThN2", "space_group": "R-3m", "share_of_atoms": 0.75, "formation_energy_eV_per_atom": -1.535, "structure_is_by_analogy": true}, {"formula": "SrPuN2", "space_group": "R-3m", "share_of_atoms": 0.25, "formation_energy_eV_per_atom": -1.328, "structure_is_by_analogy": true}], "energy_above_that_mixture_meV_per_atom": 18}, "notes_on_the_results": {"notes": ["Through its 6 N, Sr1 shares edges with 6 Sr and 6 Th, and corners with 6 Pu. Through its 6 N, Sr2 shares edges with 6 Sr, 4 Th and 2 Pu, and corners with 6 Th. Through its 6 N, Th shares edges with 6 Sr, 4 Th and 2 Pu, and corners with 6 Sr. Through its 6 N, Pu shares edges with 6 Sr and 6 Th, and corners with 6 Sr.", "The magnetic order is undecided, since the lowest states are too close to rank with confidence.", "The gap depends on the order: in r²SCAN and on the same k-points, another state, with opposed spins and no net moment, has a gap that is 0.18 eV wider.", "A distortion to a lower symmetry shifts atoms by up to 0.04 Å, which is averaged out in the structure that is given. Before that averaging, Pu has 6 N (2 at 2.40 and 4 at 2.46 Å).", "Spin–orbit coupling changes the gap by at most a third, and on average narrows the direct gaps by under a third of the least one, so the bands are taken not to be inverted by it."]}, "run_times": {"relaxation_and_ground_state": ["The learned potential PET-OMat, first guess at the structure, which DFT may not use (16 atoms): 6 s on 4 vCPUs (AMD EPYC).", "r²SCAN single point, 6 runs (spin-polarised): from 53 s (16 atoms, 50 k-points, light settings) to 7.1 min (16 atoms, 5×5×5 k-mesh) on 4 vCPUs (Intel Xeon), summing to 22 min.", "r²SCAN single point, 6 runs (spin-polarised): from 26 s (32 atoms, 32 k-points, light settings) to 1.7 min (32 atoms, 64 k-points) on 16 vCPUs, summing to 4.9 min.", "r²SCAN relaxation, 2 runs (spin-polarised, 7 steps): 84 s (16 atoms, 4×4×4 k-mesh) and 3.6 min (32 atoms, 32 k-points) on 16 vCPUs.", "r²SCAN single point with band energies, 3 runs (16 atoms, spin-polarised): from 39 s (5×5×5 k-mesh, bands at 133 k-points) to 50 s (5×5×5 k-mesh, bands at 5 k-points) on 16 vCPUs, summing to 2.1 min.", "r²SCAN+SOC single point with band energies, 2 runs (16 atoms, 48 k-points): 15 min (bands at 11 k-points) and 21 min (with a search for the band edges over many further k-points) on 16 vCPUs (Intel Xeon).", "Together these used 14 vCPU-hours."]}}